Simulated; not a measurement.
{"formula": "Hf2TiN3", "space_group": "I4/mmm", "property": "orbital make-up of the electronic states", "method": {"name": "r²SCAN, with Löwdin's projections of the states", "program": "our DFT code", "known_error": "In our tests on 61 crystals, our DFT code and VASP agreed within 0.05 eV on a centre and 1 point on a share nine times in ten, but another choice of orbitals often changes a share by 10 to 60% of itself, and typically moves a centre by 0.1 eV, or by 0.3 for an early metal's d and 0.7 for a metal's p."}, "notes": ["Our DFT code projects the states on free atoms' orbitals, made orthogonal by Löwdin's method, and our own script averages over energy, so counts and shares are approximate.", "A shell's centre is the mean energy of the middle 80% of its filled states, over all its element's atoms, and its marks are the means around their 10% and 90% points. Its count includes its share of the bonds, so a formally empty shell has one too.", "What a shell has below the lowest energy that is counted, as in the 2s bands of N, O and F, is left out, so its count can be short.", "Energies are from the Fermi level, and states are counted down to −12 eV. A shell may have gaps between its marks, so its centre is a mean and needn't be a level. Weight in a distant band can pull a mark far out, and the centre too.", "Densities of states are of both spins, and are converged to about 5%, except beside narrow peaks and in dips. Those at the Fermi level are averaged over about 0.1 eV, so beside a steep edge they take in its tail.", "The rest of the states lies in shells that aren't named, such as most elements' outer s, or in no orbital, as between the atoms. Most metals' empty p shells aren't projected on, so their neighbours' counts and shares take in part of that weight.", "These states are calculated without spin–orbit coupling, which would split Hf 5d."], "values": {"filled_shells": {"Hf 5d": {"electrons_per_atom": 2.3, "centre_eV": -5.04, "lower_mark_eV": -7.6, "upper_mark_eV": -0.8}, "Ti 3d": {"electrons_per_atom": 2.6, "centre_eV": -3.21, "lower_mark_eV": -6.5, "upper_mark_eV": -0.3}, "N 2p": {"electrons_per_atom": 4.2, "centre_eV": -5.7, "lower_mark_eV": -7.4, "upper_mark_eV": -4.0}}, "states_at_the_fermi_level_per_eV_per_atom": 0.34, "mean_states_per_eV_per_atom_in_ranges_from_the_fermi_level": {"−1.5 to 0 eV": 0.25, "−0.3 to 0 eV": 0.32, "0 to 0.3 eV": 0.35, "0 to 1.5 eV": 0.48}, "shares_at_the_fermi_level_percent": {"Ti 3d": 53, "Hf 5d": 31, "N 2p": 13, "the rest": 3}, "states_at_the_fermi_level_per_eV_per_atom_of_its_element": {"Hf 5d": 0.31, "Ti 3d": 1.1, "N 2p": 0.089}}, "structure": {"cell": {"a": 3.142, "c": 13.412}, "sites": [["Hf", "4e", 0, 0, 0.341], ["Ti", "2a", 0, 0, 0], ["N", "2b", 0, 0, 0.5], ["N", "4e", 0, 0, 0.1675]], "relaxed_in": "r²SCAN", "starting_structure": "a calculated one from the Alexandria database"}, "ground_state": {"method": "r²SCAN", "program": "our DFT code", "energy_above_hull_meV_per_atom": 31, "magnetic_order": "none"}, "notes_on_the_results": {"notes": ["Within 1.5 eV of the Fermi level the density of states, per eV and atom and averaged over about 0.1 eV, is highest (0.67) at +1.00 eV. Within 1.5 eV of the Fermi level it is lowest (0.16) at the lower end of that range."]}, "run_times": {"this_property": ["Our DFT code, r²SCAN single point with density of states (6 atoms, 12×12×12 k-mesh, 21×21×21 k-mesh for the density of states): 19 s on 16 vCPUs (AMD EPYC)."]}}